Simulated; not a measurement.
{"formula": "Mg4AuGe", "space_group": "P4/mmm", "property": "relaxed structure and formation energy", "method": {"name": "r²SCAN", "program": "our DFT code", "known_error": "On alloys and other crystals with few anions or none in our tests, it missed measured formation enthalpies by 0.05 eV per atom and volumes by 1.5% on average. Its competing phases and elements may have used any of our builds. Put on one zero, their energies agreed within 0.13 meV per atom in nine of ten, but about one magnetic run in fifty ended in another state."}, "notes": ["A learned potential took the relaxation's first steps, and DFT finished it. No distortion of lower symmetry was looked for, except any that an order of spins or orbitals brings, so the crystal may be unstable against one.", "The values with spin–orbit coupling rest on a further run, with no atom moved. All the others leave it out. In our tests on six compounds, our DFT code and VASP differed by 0.01 eV per atom on average in the coupling's effect on the formation energy.", "The hull is built from a list of measured and predicted phases of these elements, in the same method. Most of those were relaxed by a learned potential and then loosely by DFT, which in a few left the potential's cell as it was.", "In our tests the cohesive energies of 22 transition metals missed by 0.4 eV per atom on average, and a compound carries its elements' errors in proportion.", "The states at the Fermi level are averaged over about 0.1 eV.", "The formation energy is relative to hcp Mg, fcc Au and diamond Ge.", "Our list of phases has no other structure of this formula, so none was compared."], "structure": {"cell": {"a": 4.493, "c": 6.456}, "sites": [["Mg", "4i", 0, 0.5, 0.2478], ["Au", "1a", 0, 0, 0], ["Ge", "1d", 0.5, 0.5, 0.5]], "relaxed_in": "r²SCAN", "before_relaxation": {"source": "a calculated one from the Alexandria database", "space_group": "P4/mmm", "cell": {"a": 4.522, "c": 6.515}, "sites": [["Mg", "4i", 0, 0.5, 0.2491], ["Au", "1a", 0, 0, 0], ["Ge", "1d", 0.5, 0.5, 0.5]]}}, "values": {"formation_energy_eV_per_atom": -0.366, "energy_above_hull_meV_per_atom": 66, "cohesive_energy_eV_per_atom": 2.72, "band_gap_eV": 0.0, "states_at_fermi_level_per_eV_per_atom": 0.32, "unenhanced_sommerfeld_coefficient_mJ_per_K2_per_mol_of_atoms": 0.76, "density_g_per_cm3": 4.67, "volume_Å3_per_atom": 21.72, "magnetic_order": "none", "formation_energy_with_spin_orbit_eV_per_atom": -0.381, "band_gap_with_spin_orbit_eV": 0.0, "states_at_fermi_level_with_spin_orbit_per_eV_per_atom": 0.32, "dimensions_of_bonding": 3, "is_polar": false, "nearest_neighbours_Å": {"Mg–Au": 2.76, "Mg–Ge": 2.77}, "neighbours": {"Mg": "2 Au at 2.76 Å, 2 Ge at 2.77 Å and 6 Mg (4 at 3.18, 1 at 3.20 and 1 at 3.26 Å)", "Au": "8 Mg at 2.76 Å [cube]", "Ge": "8 Mg at 2.77 Å [cube]"}, "lowest_mixture_of_other_formulas": [{"formula": "Mg2Ge", "space_group": "Fm-3m", "share_of_atoms": 0.5, "formation_energy_eV_per_atom": -0.351, "structure_is_from": "the Materials Project"}, {"formula": "Mg2Au", "space_group": "Pnma", "share_of_atoms": 0.5, "formation_energy_eV_per_atom": -0.512}], "energy_above_that_mixture_meV_per_atom": 66}, "notes_on_the_results": {"notes": ["No moments survive from a start with parallel spins."]}, "run_times": {"relaxation_and_ground_state": ["The learned potential PET-MAD, first guess at the structure, which DFT may not use (6 atoms): 12 s on 4 vCPUs (AMD EPYC).", "Our DFT code, r²SCAN single point, 4 runs (6 atoms): from 8 s (64 k-points, spin-polarised) to 12 s (256 k-points, spin-polarised, light settings) on 4 vCPUs (AMD EPYC), summing to 39 s.", "Our DFT code, r²SCAN relaxation (6 atoms, 256 k-points, 5 steps): 16 s on 4 vCPUs (AMD EPYC).", "Our DFT code, r²SCAN single point with band energies (6 atoms, 360 k-points, bands at 179 k-points): 13 s on 4 vCPUs (AMD EPYC).", "Our DFT code, r²SCAN single point with density of states (6 atoms, 245 k-points, 1,960-point k-mesh for the density of states): 13 s on 4 vCPUs (AMD EPYC).", "Our DFT code, r²SCAN+SOC single point with density of states (6 atoms, 245 k-points, 1,960-point k-mesh for the density of states): 15 s on 16 vCPUs (AMD EPYC).", "Together these used 10 vCPU-minutes."]}}